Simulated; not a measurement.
{"formula": "Mg4Te3Se", "space_group": "P-4m2", "property": "quasiparticle band gap", "method": {"name": "G₀W₀ from r²SCAN, without phonons or spin–orbit coupling, but for the values that name the coupling", "program": "dft", "known_error": "In our tests on 16 semiconductors with heavy atoms, none an oxide, G₀W₀ from r²SCAN missed the measured band gap by 0.2 eV on average without spin–orbit coupling, and by 0.13 with it."}, "notes": ["For the gap with spin–orbit coupling, each band edge is moved as the coupling moves it in r²SCAN.", "Excitons absorb light below this gap: by some tens of meV in a covalent semiconductor, by up to several tenths of an eV in an oxide, and by 1 to 4 eV where molecular ions or separate groups, such as NO₂⁻ or VO₄³⁻, hold them.", "The DFT code gives the quasiparticle levels, and our own scripts extrapolate them in plane waves and k-points and interpolate them onto a denser mesh of k-points."], "values": {"band_gap_eV": 3.94, "gap_type": "direct", "valence_top_at": "Γ", "conduction_bottom_at": "Γ", "least_direct_gap_eV": 3.94, "numerical_error_eV": 0.06, "quasiparticle_weight_at_valence_top": 0.79, "quasiparticle_weight_at_conduction_bottom": 0.82, "gap_between_the_same_states_in_r²SCAN_eV": 2.83, "gap_between_the_same_states_with_bare_exchange_eV": 8.3, "band_gap_with_spin_orbit_eV": 3.69, "least_direct_gap_with_spin_orbit_eV": 3.69}, "structure": {"cell": {"a": 4.476, "c": 12.533}, "sites": [["Mg", "2g", 0, 0.5, 0.1314], ["Mg", "2g", 0, 0.5, 0.6074], ["Te", "1a", 0, 0, 0], ["Te", "2f", 0.5, 0.5, 0.2623], ["Se", "1d", 0, 0, 0.5]], "relaxed_in": "r²SCAN+rVV10", "starting_structure": "a calculated one from the Materials Project"}, "ground_state": {"method": "r²SCAN+rVV10", "program": "dft", "energy_above_hull_meV_per_atom": 19, "band_gap_eV": 2.76, "band_gap_with_spin_orbit_eV": 2.51, "magnetic_order": "none"}, "notes_on_the_results": {"notes": ["G₀W₀ starts from r²SCAN without rVV10, whose gap on this structure is 2.83 eV.", "On 36 k-points, with the screening and the empty bands cut off at 100 eV, G₀W₀'s gap is an unconverged 3.73 eV. Extrapolating the mesh, from 16 and 36 points, changes that by +0.03 eV. Extrapolating the basis, by runs with harder PAW files and cutoffs of up to 260 eV on a coarser mesh, and by a remainder that is fitted to higher cutoffs in small cells, changes it by +0.18 eV. The numerical error is about ±0.06 eV, mostly from the basis."]}, "run_times": {"this_property": ["G₀W₀@r²SCAN quasiparticle energies with their ground state, 4 runs (8 atoms): from 13 s (4 k-points, 622 bands, 100 eV screening cutoff) to 55 s (4 k-points, 1,261 bands, 165 eV screening cutoff) on 4 vCPUs, summing to 2.4 min.", "G₀W₀@r²SCAN quasiparticle energies with their ground state, 2 runs (8 atoms): 35 s (4 k-points, 2,443 bands, 260 eV screening cutoff) and 61 s (36 k-points, 622 bands, 100 eV screening cutoff) on 16 vCPUs.", "r²SCAN+rVV10 single point with band energies (8 atoms, 36 k-points, bands at 10 k-points): 14 s on 4 vCPUs (Intel Xeon Platinum 8488C).", "r²SCAN single point, 2 runs (8 atoms): 9 s (144 k-points) and 26 s (36 k-points) on 4 vCPUs (AMD EPYC).", "r²SCAN single point with band energies, 2 runs (8 atoms, 36 k-points): 6 s (bands at 3 k-points) and 9 s (bands at 42 k-points) on 4 vCPUs (AMD EPYC).", "r²SCAN+SOC single point with band energies (8 atoms, 36 k-points, with a search for the band edges over many further k-points): 32 s on 4 vCPUs (Intel Xeon Platinum 8488C).", "Together these used 42 vCPU-minutes."]}}